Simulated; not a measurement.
{"formula": "MgTe", "space_group": "R-3m", "property": "Bader charges", "method": {"name": "r²SCAN+rVV10, with Bader's analysis of the density", "program": "our DFT code", "known_error": "In our tests on over 100 crystals, our DFT code's and VASP's mean charges of an element differed by 0.01 e in the median, and by about 0.3 e at most, in perchlorates, where our DFT code's match a calculation with all the electrons."}, "notes": ["A Bader charge is not an oxidation state: in a salt it's usually smaller, and in an alloy it also counts how the atoms share the space.", "Our own script averages the atoms' charges, and gives any maximum of the density on a bond between two like atoms of a non-metal or metalloid to those atoms.", "The values leave out spin–orbit coupling.", "The remaining notes are on the crystal's structure and ground state.", "The gap in r²SCAN+rVV10 is typically 20 to 30% too narrow, by our tests."], "caution": "The crystal's structure or ground state is in some doubt; see the notes after the results.", "structure": {"cell": {"a": 4.628, "c": 23.667}, "sites": [["Mg", "6c", 0, 0, 0.2113], ["Te", "6c", 0, 0, 0.0892]], "relaxed_in": "r²SCAN+rVV10", "starting_structure": "a calculated one from the Alexandria database"}, "values": {"mean_charges_e": {"Mg": 1.61, "Te": -1.61}, "mean_basin_volumes_Å3": {"Mg": 7.4, "Te": 60.9}}, "ground_state": {"method": "r²SCAN+rVV10", "program": "our DFT code", "energy_above_hull_meV_per_atom": 93, "magnetic_order": "none"}, "notes_on_the_results": {"notes": ["The basins leave out 7% of the cell, where the density is under 0.001 electrons per bohr³.", "The remaining notes are on the crystal's structure and ground state.", "The crystal lies 93 meV per atom above another structure of this formula, a measured one (COD 1538744) in space group P6_3mc."]}, "run_times": {"this_property": ["Our DFT code, r²SCAN+rVV10 single point with Bader charges (4 atoms, 256 k-points): 10 s on 4 vCPUs (AMD EPYC)."]}}